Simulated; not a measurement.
{"series": "Responses to fields and strains: Hf0.5Zr0.5O2 with 2 X on cation sites and 1 anion vacancy, in a cell of 32 formula units, as a (111) film at +1% strain", "what_changes": "the element X", "about": "These values are gathered from the members' own records, and the series may have further members that aren't given here. A pair of members is compared in the methods that have both. The methods disagree on it if two put it in opposite orders, each by more than any stated margin, and it's otherwise too close to tell if one is within that margin. Signs are counted likewise. A percentage is null where the mean size is within the margin. Agreement between methods doesn't show that they're right.", "quantities": [{"quantity": "the polar phase's static permittivity normal to the film", "methods_and_checks": ["DFT, for one domain at 0 K, from structures that the learned potential PET-MAD proposed. Each functional has its own relaxations. Against measurements, the static permittivity of stress-free cells in r²SCAN+rVV10 had errors of −31 to +145% (8 values) in HfO2 and its alloys and −11 to +27% (6 values) in ZrO2 and its alloys."], "agreement": {"margin": 0.3, "all methods": {"on_each_pair's_order": {"agree": 13, "disagree": 0, "too_close_to_tell": 2}}, "r²SCAN against r²SCAN+rVV10": {"on_each_pair's_order": {"agree": 13, "disagree": 0, "too_close_to_tell": 2}, "mean_difference": 0.8, "mean_absolute_difference_as_percent_of_the_mean_size": 3.3}, "PBEsol against r²SCAN+rVV10": {"on_each_pair's_order": {"agree": 13, "disagree": 0, "too_close_to_tell": 2}, "mean_difference": 1.25, "mean_absolute_difference_as_percent_of_the_mean_size": 5.1}, "LDA against r²SCAN+rVV10": {"on_each_pair's_order": {"agree": 13, "disagree": 0, "too_close_to_tell": 2}, "mean_difference": 0.05, "mean_absolute_difference_as_percent_of_the_mean_size": 0.5}}}, {"quantity": "the polar phase's e33, in C/m²", "methods_and_checks": ["DFT, for one domain at 0 K, from structures that the learned potential PET-MAD proposed. Each functional has its own relaxations. Signs are for an axis along the polarisation, as counted from the fluorite structure. This quantity wasn't checked against measurements in HfO2 or ZrO2."], "agreement": {"margin": 0.015, "all methods": {"on_each_pair's_order": {"agree": 12, "disagree": 2, "too_close_to_tell": 1}}, "r²SCAN against r²SCAN+rVV10": {"on_each_pair's_order": {"agree": 12, "disagree": 2, "too_close_to_tell": 1}, "mean_difference": 0.0717, "mean_absolute_difference_as_percent_of_the_mean_size": 5.9}, "PBEsol against r²SCAN+rVV10": {"on_each_pair's_order": {"agree": 12, "disagree": 2, "too_close_to_tell": 1}, "mean_difference": 0.0633, "mean_absolute_difference_as_percent_of_the_mean_size": 5.2}, "LDA against r²SCAN+rVV10": {"on_each_pair's_order": {"agree": 14, "disagree": 1}, "mean_difference": -0.045, "mean_absolute_difference_as_percent_of_the_mean_size": 3.5}}}, {"quantity": "the polar phase's d33 with its plane clamped, in pm/V", "methods_and_checks": ["DFT, for one domain at 0 K, from structures that the learned potential PET-MAD proposed. Each functional has its own relaxations. Signs are for an axis along the polarisation, as counted from the fluorite structure. This quantity wasn't checked against measurements in HfO2 or ZrO2."], "agreement": {"margin": 0.05, "all methods": {"on_each_pair's_order": {"agree": 13, "disagree": 2}}, "r²SCAN against r²SCAN+rVV10": {"on_each_pair's_order": {"agree": 15, "disagree": 0}, "mean_difference": -0.152, "mean_absolute_difference_as_percent_of_the_mean_size": 9.2}, "PBEsol against r²SCAN+rVV10": {"on_each_pair's_order": {"agree": 13, "disagree": 2}, "mean_difference": 0.195, "mean_absolute_difference_as_percent_of_the_mean_size": 17.3}, "LDA against r²SCAN+rVV10": {"on_each_pair's_order": {"agree": 15, "disagree": 0}, "mean_difference": 0.722, "mean_absolute_difference_as_percent_of_the_mean_size": 43.8}}}, {"quantity": "the tetragonal phase's static permittivity normal to the film, with its fourfold axis at about 55° to the film's normal", "methods_and_checks": ["DFT, for one domain at 0 K, from structures that the learned potential PET-MAD proposed. Each functional has its own relaxations. Against measurements, the static permittivity of stress-free cells in r²SCAN+rVV10 had errors of −31 to +145% (8 values) in HfO2 and its alloys and −11 to +27% (6 values) in ZrO2 and its alloys."], "agreement": {"margin": 0.4, "all methods": {"on_each_pair's_order": {"agree": 13, "disagree": 0, "too_close_to_tell": 2}}, "r²SCAN against r²SCAN+rVV10": {"on_each_pair's_order": {"agree": 14, "disagree": 0, "too_close_to_tell": 1}, "mean_difference": 6.3, "mean_absolute_difference_as_percent_of_the_mean_size": 19.0}, "PBEsol against r²SCAN+rVV10": {"on_each_pair's_order": {"agree": 15, "disagree": 0}, "mean_difference": 0.983, "mean_absolute_difference_as_percent_of_the_mean_size": 3.0}, "LDA against r²SCAN+rVV10": {"on_each_pair's_order": {"agree": 13, "disagree": 0, "too_close_to_tell": 2}, "mean_difference": -1.33, "mean_absolute_difference_as_percent_of_the_mean_size": 5.1}}}, {"quantity": "the monoclinic phase's static permittivity normal to the film, with its long axis (when stress-free) at about 55° to the film's normal, its twofold axis at about 55° to the film's normal and the normal within its acute angle"}, {"quantity": "the monoclinic phase's static permittivity normal to the film, with its long axis (when stress-free) at about 55° to the film's normal, its twofold axis at about 55° to the film's normal and the normal within its obtuse angle"}]}